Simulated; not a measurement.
{"formula": "Ti2GeN", "space_group": "P6_3/mmc", "property": "surface energy and work function", "of": {"face": "(0 0 0 1)", "terminations": ["Ti, with N at 1.15 Å beneath it as cut", "Ge, with Ti at 2.06 Å beneath it as cut"]}, "method": {"name": "r²SCAN on a slab", "program": "dft", "known_error": "In our r²SCAN tests, work functions were 0.2 eV too low on average and up to 0.7 (37 faces of 16 crystals), and five elements' mean surface energies within 21% of measurement; compounds' are untested."}, "notes": ["The surface stress is rough: in our test on one face of a metal, it went from 0.8 to 1.9 N/m with the mesh and the thickness.", "The cut breaks 37.9 Ti–Ge (2.70 Å) bonds per nm², for the two new faces together.", "The slab's two sides differ, so its energy and stress are their means, and any pair of numbers is in the order of the terminations.", "The slab is bare and stoichiometric. A learned potential (PET-OMat) chose its cut and starting positions, from which r²SCAN relaxed it, with its middle held. A reconstruction may have been missed, and no other thickness was tried."], "structure": {"cell": {"a": 3.025, "c": 12.86}, "sites": [["Ti", "4f", "1/3", "2/3", 0.5895], ["Ge", "2c", "1/3", "2/3", 0.25], ["N", "2a", 0, 0, 0]], "relaxed_in": "r²SCAN", "starting_structure": "a calculated one from the Alexandria database", "slab": {"atoms": 8, "thickness_A": 12.9, "surface_cell": {"a": 3.02, "b": 3.02, "gamma": 120.0}}}, "values": {"mean_surface_energy_J_per_m2": 2.41, "work_function_eV": [4.8, 5.48], "mean_tensile_surface_stress_averaged_over_directions_N_per_m": 1.8, "outer_atoms_move_out_from_slab_middle_A": [{"Ti": -0.04}, {"Ge": 0.16}]}, "ground_state": {"method": "r²SCAN", "program": "dft", "energy_above_hull_meV_per_atom": 24, "magnetic_order": "none"}, "run_times": {"this_property": ["The learned potential PET-OMat, first guess at the structure, which DFT may not use (8 atoms): 11 s on 4 vCPUs (AMD EPYC).", "The learned potential PET-OMat, screening and relaxations of candidate slabs, 3 runs (at most 112 atoms): from 30 s (1 face) to 3.6 min (13 faces) on 16 vCPUs (AMD EPYC), summing to 5.2 min.", "r²SCAN relaxation in a fixed cell (32 atoms, 36 k-points, cell with vacuum, 5 steps): 4 s on one H100 GPU.", "r²SCAN relaxation in a fixed cell (32 atoms, 36 k-points, cell with vacuum, 5 steps): 6.0 min on 4 vCPUs (Intel Xeon 6975P-C).", "r²SCAN single point, 3 runs: from 70 s (8 atoms, 2,250 k-points) to 2.0 min (8 atoms, 2,340 k-points) on 4 vCPUs (Intel Xeon), summing to 4.8 min.", "r²SCAN single point (32 atoms, 90 k-points, cell with vacuum): 1.9 min on 16 vCPUs (AMD EPYC).", "r²SCAN relaxation in a fixed cell (8 atoms, 144 k-points, cell with vacuum, 4 steps): 16 s on 4 vCPUs (AMD EPYC).", "r²SCAN relaxation in a fixed cell (64 atoms, 18 k-points, cell with vacuum, 8 steps): 2.2 min on 16 vCPUs (AMD EPYC).", "r²SCAN single point, 2 runs (8 atoms): 17 s (1,944 k-points) and 18 s (324 k-points, cell with vacuum) on 4 vCPUs (AMD EPYC).", "r²SCAN single point, 2 runs: 53 s (16 atoms, 1,170 k-points) and 2.0 min (64 atoms, 45 k-points, cell with vacuum) on 16 vCPUs (AMD EPYC).", "Together these used 4.1 vCPU-hours and 4 s of an H100.", "These runs were for 4 cuts of its faces together."]}}